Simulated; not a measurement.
{"formula": "Y4ZnPSe2", "space_group": "P2/m", "property": "plasma frequency and Fermi velocity", "method": {"name": "r²SCAN", "program": "The DFT code and BoltzTraP2 26.3.1", "known_error": "In our tests on 28 metals, its plasma frequencies missed the measured ones by 13% in the median and were mostly too high, most of all in the magnets Fe and FeSn, at 1.7 and 2.6 times the measured."}, "notes": ["BoltzTraP2 interpolated the bands from 2194 irreducible k-points. The sums over the Fermi surface are at 300 K, without spin–orbit coupling. The plasma frequency is Drude's, unscreened. All electrons are taken to have one mean free path λ, which isn't calculated. Correlations that make electrons heavier are left out."], "structure": {"cell": {"a": 7.063, "b": 4.01, "c": 7.157, "beta": 108.75}, "sites": [["Y", "2m", 0.2593, 0, 0.766], ["Y", "2n", 0.2519, 0.5, 0.243], ["Zn", "1a", 0, 0, 0], ["P", "1e", 0.5, 0.5, 0], ["Se", "1f", 0, 0.5, 0.5], ["Se", "1g", 0.5, 0, 0.5]], "relaxed_in": "r²SCAN", "starting_structure": "a calculated one from the Alexandria database"}, "values": {"plasma_frequency_eV": 2.48, "rms_fermi_velocity_1e5_m_per_s": 3.16, "resistivity_times_mean_free_path_1e-16_ohm_m2": 28.0, "lowest_plasma_frequency_eV": 2.21, "highest_plasma_frequency_eV": 2.69, "resistivity_times_mean_free_path_along_best_axis_1e-16_ohm_m2": 24.8, "resistivity_times_mean_free_path_along_worst_axis_1e-16_ohm_m2": 34.6}, "ground_state": {"method": "r²SCAN", "program": "dft", "energy_above_hull_meV_per_atom": 69, "magnetic_order": "none"}, "notes_on_the_results": {"notes": ["The plasma frequency is 2.69 eV at 5° from [10−1], 2.51 along b and 2.21 at 4° from [101], with a root mean square of 2.48. On their own k-mesh, these sums have 0.56 states per eV and atom at the Fermi level.", "The resistivity times λ is 24.8 × 10⁻¹⁶ Ω m² along b, 26.4 at 6° from [10−1] and 34.6 at 6° from [101], with a harmonic mean of 28.0."]}, "run_times": {"this_property": ["r²SCAN single point with band energies, 8 runs (8 atoms, 240 k-points): from 9 s (bands at 113 k-points) to 24 s (bands at 1,097 k-points) on 16 vCPUs (AMD EPYC), summing to 2.1 min.", "BoltzTraP2, band interpolation and Boltzmann transport, 4 runs (8 atoms): from 3 s (4 bands, 113 irreducible k-points) to 21 s (5 bands, 2,194 irreducible k-points) on 4 vCPUs (AMD EPYC), summing to 32 s.", "Together these used 37 vCPU-minutes."]}}